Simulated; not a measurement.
{"formula": "MgCo4Ge6", "space_group": "I-42m", "property": "electron–phonon coupling and superconductivity", "method": {"name": "An attempt at harmonic phonons and their coupling to the electrons by linear response in r²SCAN, without spin–orbit coupling", "program": "dft", "known_error": "In our tests, several metals that have been made had an imaginary phonon in PBEsol, and of the 48 that didn't, three had one in r²SCAN."}, "structure": {"cell": {"a": 6.102, "c": 8.602}, "sites": [["Mg", "2a", 0, 0, 0], ["Co", "8i", 0.1807, 0.1807, 0.4211], ["Ge", "4c", 0, 0.5, 0], ["Ge", "8i", 0.1662, 0.1662, 0.7055]], "relaxed_in": "r²SCAN", "starting_structure": "a calculated one from the Materials Project"}, "values": {"electron_phonon_coupling_lambda": null, "superconducting_temperature_K": null}, "ground_state": {"method": "r²SCAN", "program": "dft", "energy_above_hull_meV_per_atom": 0, "magnetic_order": "none"}, "notes_on_the_results": {"notes": ["No value is given. In r²SCAN it has an imaginary harmonic phonon, of 5.7i meV at q = (0, 0, 1) in the reciprocal axes of the cell that is given. The crystal may distort, or be held by its atoms' own motion, or the functional may be wrong. In that phonon, Co has 52% of the atoms' mean square displacement and Ge 45%. That displacement is 95% in the plane of a and b. Of the mean square motion between Co and its nearest neighbours (Ge), 5% is along the bonds and the rest across them."]}, "run_times": {"this_property": ["r²SCAN single point, 2 runs (11 atoms): 14 s (75 k-points) and 37 s (8×8×8 k-mesh) on 4 vCPUs (Intel Xeon).", "r²SCAN relaxation (11 atoms, 6×6×6 k-mesh, 2 steps): 33 s on 4 vCPUs (Intel Xeon).", "r²SCAN DFPT electron–phonon coupling with its ground state, Boltzmann resistivity and Eliashberg equations, stopped early after an imaginary phonon (11 atoms, 6×6×6 k-mesh, 2×2×2 q-mesh): 3.0 min on 60 vCPUs (Intel Xeon).", "Together these used 3.1 vCPU-hours."]}}